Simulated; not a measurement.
{"formula": "K2LiVF6", "space_group": "Fm-3m", "property": "refractive index and optical absorption", "method": {"name": "r²SCAN+U by independent particles, moved to HSE06's gap, without excitons, local fields, phonons or spin–orbit coupling", "program": "dft", "known_error": "We have no test on magnets, and in our tests on 54 other crystals with direct gaps over 1.2 eV, it missed the refractive index measured below the gap by 3% on average."}, "notes": ["In a magnet one shift for all transitions is crude, and those within an ion's own shell, which colour many such crystals, are missing. Its magnetic order, with its orbitals, has less symmetry than the given structure, and so adds to any difference between polarisations. Domains, or warmth, would average that part out.", "The onsets share the error of HSE06's gap. In our tests on 44 magnetic insulators of 3d metals, HSE06 missed the measured gap, mostly an edge of absorption, by 0.7 eV on average, and was usually too wide.", "The remaining notes are on the crystal's structure and ground state.", "In our tests on five chlorides and bromides, the gap in r²SCAN with a U was up to 1.5 eV too narrow. We have tested no fluoride, whose gap may be several eV too narrow.", "r²SCAN+U can choose the wrong magnetic order, or give one to a crystal that really has none."], "caution": "The crystal's structure or ground state is in some doubt; see the notes after the results.", "values": {"refractive_index_at_long_wavelengths": 1.48, "electronic_permittivity": 2.19, "refractive_index_at_589_nm": 1.49, "abbe_number": 78, "onset_of_direct_absorption_at_1_per_μm_eV": 3.7, "onset_above_band_gap_eV": 0.16, "onset_of_direct_absorption_at_10_per_μm_eV": 7.35, "direct_absorption_at_589_nm_per_μm": 0, "efficiency_of_an_ideal_solar_cell_0.5_μm_thick_by_direct_absorption_percent": 0.3}, "structure": {"cell": {"a": 7.989}, "sites": [["K", "8c", 0.25, 0.25, 0.25], ["Li", "4a", 0, 0, 0], ["V", "4b", 0.5, 0.5, 0.5], ["F", "24e", 0.2566, 0, 0]], "relaxed_in": "r²SCAN+U (U = 1 eV on V)", "starting_structure": "a calculated one from the Materials Project"}, "ground_state": {"method": "r²SCAN+U", "program": "dft", "energy_above_hull_meV_per_atom": 0, "magnetic_order": "ferromagnetic", "kind_of_order_is_decided_in_this_method": false}, "notes_on_the_results": {"notes": ["Every transition is moved up by 1.82 eV, which makes the least direct gap 3.66 eV, as in HSE06. The band gap in HSE06 is 3.54 eV, and without phonons nothing is absorbed between the two.", "The transition across r²SCAN+U's least direct gap, at X, is forbidden or nearly so: its Kane energy 2|p|²/m is under 0.01 eV. No transition at that point up to 3.0 eV higher has a mean Kane energy of 1 eV.", "The polarisations' onsets lie close together: their spread, from where one reaches 1 per μm to where all do, is 0.03 eV.", "Up to 11 eV, the mean ε₂, smoothed by 0.1 eV, has peaks of 0.65 at 7.6 eV, 0.59 at 8.8 eV, 2.0 at 10.0 eV and 2.5 at 10.9 eV.", "The remaining notes are on the crystal's structure and ground state.", "The magnetic order is undecided, since the lowest states are too close to rank with confidence.", "The gap depends on the order: in r²SCAN+U and on the same k-points, another state, with opposed spins and no net moment, has a gap that is 0.10 eV wider."]}, "run_times": {"this_property": ["HSE06 single point (10 atoms, 4×4×4 k-mesh, spin-polarised): 18 s on 16 vCPUs (Intel Xeon).", "r²SCAN+U single point with independent-particle optics (10 atoms, 400 k-points, 73 bands, k·p interpolation between the k-points, spin-polarised): 74 s on 4 vCPUs (Intel Xeon).", "r²SCAN+U single point with independent-particle optics (10 atoms, 400 k-points, 1 k-point for the optics, 20 empty bands, spin-polarised): 58 s on 4 vCPUs (Intel Xeon).", "Together these used 14 vCPU-minutes."]}}